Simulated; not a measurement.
{"formula": "LaNiF7", "space_group": "P2_1/c", "property": "orbital make-up of the electronic states", "method": {"name": "r²SCAN+U (U = 2.4 eV on Ni), with Löwdin's projections of the states", "program": "our DFT code", "known_error": "In our tests on eleven compounds of Cr to Ni, VASP's U, which acts on other orbitals than our DFT code's, gave the d states 1 to 9 points more of the valence edge, in one made the lowest empty state another band's, and moved the d states' centre up by up to 0.4 eV and the anion's p down by up to 0.6 in the five where those were compared, while another choice of orbitals often changes a share by 10 to 60% of itself."}, "notes": ["Our DFT code projects the states on free atoms' orbitals, made orthogonal by Löwdin's method, and our own script averages over energy, so counts and shares are approximate.", "A shell's centre is the mean energy of the middle 80% of its filled states, over all its element's atoms, and its marks are the means around their 10% and 90% points. Its count includes its share of the bonds, so a formally empty shell has one too.", "What a shell has below the lowest energy that is counted, as in the 2s bands of N, O and F, is left out, so its count can be short.", "Energies are from the valence-band top, and states are counted down to −12 eV. A shell may have gaps between its marks, so its centre is a mean and needn't be a level. Weight in a distant band can pull a mark far out, and the centre too.", "The U lowers the filled states of the shell that it acts on and raises the empty ones, so these figures depend on its size.", "The shares of the highest filled and the lowest empty state are means over any states that are degenerate with them. Those within 0.3 eV can differ, since a flatter band nearby can outweigh that state.", "The rest of the states lies in shells that aren't named, such as most elements' outer s, or in no orbital, as between the atoms. Most metals' empty p shells aren't projected on, so their neighbours' counts and shares take in part of that weight.", "The d shell of La is wide enough to take in part of the neighbours' states, so its weight in the filled states can be too high.", "The f shell of La is empty in the free atom, so its count is mixed in from other states, and its weight in the filled states depends much on the projection.", "The remaining notes are on the crystal's structure and ground state.", "In a compound of low-spin Fe, Co or Ni without moments, the gap in r²SCAN+U can be too wide as well as too narrow."], "values": {"filled_shells": {"La 5d": {"electrons_per_atom": 0.8, "centre_eV": -2.11, "lower_mark_eV": -4.5, "upper_mark_eV": -0.8}, "La 4f": {"electrons_per_atom": 0.2, "centre_eV": -1.28, "lower_mark_eV": -3.7, "upper_mark_eV": -0.4}, "Ni 3d": {"electrons_per_atom": 7.7, "centre_eV": -3.69, "lower_mark_eV": -4.6, "upper_mark_eV": -0.5}, "F 2p": {"electrons_per_atom": 5.5, "centre_eV": -1.52, "lower_mark_eV": -4.2, "upper_mark_eV": -0.3}}, "shares_within_0.3_eV_of_the_valence_band_top_percent": {"F 2p": 93, "Ni 3d": 6, "the rest": 1}, "shares_within_0.3_eV_of_the_conduction_band_bottom_percent": {"Ni 3d": 53, "F 2p": 41, "La 5d": 2, "La 4f": 1, "the rest": 3}, "shares_of_the_highest_filled_state_percent": {"F 2p": 88, "Ni 3d": 10}, "shares_of_the_lowest_empty_state_percent": {"Ni 3d": 55, "F 2p": 39, "La 5d": 2, "the rest": 4}}, "structure": {"cell": {"a": 9.049, "b": 5.322, "c": 12.073, "beta": 119.08}, "sites": [["La", "4e", 0.1912, 0.2352, 0.2611], ["Ni", "4e", 0.2777, 0.743, 0.0421], ["F", "4e", 0.0402, 0.6377, 0.7215], ["F", "4e", 0.0537, 0.7378, 0.9568], ["F", "4e", 0.2709, 0.5715, 0.1657], ["F", "4e", 0.2739, 0.0264, 0.1177], ["F", "4e", 0.2842, 0.0419, 0.4683], ["F", "4e", 0.2898, 0.5837, 0.4215], ["F", "4e", 0.5017, 0.7393, 0.131]], "relaxed_in": "r²SCAN+U (U = 2.4 eV on Ni)", "starting_structure": "a guess, made by putting other elements into another crystal's structure, and relaxing or resizing it with learned potentials"}, "ground_state": {"method": "r²SCAN+U", "program": "our DFT code", "energy_above_hull_meV_per_atom": 0, "magnetic_order": "none"}, "run_times": {"this_property": ["Our DFT code, r²SCAN+U single point with density of states (36 atoms, 45 k-points, 462-point k-mesh for the density of states): 4.9 min on 16 vCPUs (Intel Xeon)."]}}